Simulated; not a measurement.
{"fragment": "Cu(dmap)2", "formula": "CuC10H24N2O2", "abbreviations": {"dmap": "1-dimethylamino-2-propoxide, C5H12NO"}, "face": "Cu(111)", "about": "Part of a network of reactions for the thermal atomic layer deposition of Cu on itself. The slab was cut from the crystal at rev-vdW-DF2's lattice (a = 3.608 Å), and is 6.2 Å thick, with its lowest 50% of atoms held. In rev-vdW-DF2's tests of this slab with Cl, CO and an adatom, a finer k-mesh than the energies' moved an energy of adsorption by up to 0.02 eV (1.4%), a wider cell (where the site was the same) by 0.03 eV (2.2%), and more held layers by 0.04 eV (3.0%), where the percentages are of those energies' mean size.", "method": "Plane-wave PAW DFT. rev-vdW-DF2 made the structures and vibrations, from starts that learned potentials proposed, and r²SCAN+rVV10, optB88-vdW and RPBE are single points on those structures. optB88-vdW is close kin to rev-vdW-DF2, so their agreement shows little, and RPBE has no dispersion, so it binds large fragments too weakly. A star marks what is adsorbed. Each fragment is alone in its cell on a clean face, where a film that grows is crowded and rough. Energies are electronic, with no zero-point energy unless they say so. The slab is Cu100, with its lowest 50 atoms held, in a cell of 1.41 nm² by 25 Å, with a dipole correction. Its k-mesh is 2×2 shifted for structures and 3×3 shifted for energies, which are extrapolated from a Gaussian smearing of 0.2 eV. Each energy had a search for lower electronic states. rev-vdW-DF2's also tested for a magnet, and the other methods have spin only where it found one. Free molecules and solids were relaxed in rev-vdW-DF2 too, in cells and meshes of their own, and each method has one cutoff for them and the slab. Atoms count as bonded within 1.22 times the sum of their covalent radii plus 0.1 Å, and hollows of different stacking aren't told apart. Wavenumbers are with the slab held still, so by the reduced mass the stretch of a bond to one of its atoms is too low, by up to about half where that atom is much the lighter.", "search": "The learned potential PET-MAD relaxed 112 starts, which were made by bringing the free molecule down onto the face, and as that could put its centre on the slab, 72 more that were docked. It then tried 96 changes to the lowest. Another learned potential relaxed 144 more starts. DFT relaxed 4 of the proposed structures.", "known_errors": ["Against 9 binding energies of H, O and small molecules on Ru, Rh and Ir, derived from measurements, the mean absolute error was 0.33 eV (29% of the mean size) in rev-vdW-DF2, 0.49 (43%) in r²SCAN+rVV10, 0.33 (29%) in optB88-vdW and 0.29 (25%) in RPBE. In rev-vdW-DF2, all of them were too strong. RPBE's error is mostly that of NH₃ and two alkanes, which it binds too weakly or not at all. In rev-vdW-DF2, 7 differences between them of over 0.2 eV (0.61 on average) were 25% off, and 100% had the right sign. So rev-vdW-DF2 missed our pass mark (0.2 eV and 25%, with differences under 50% off and 85% right in sign). Trends between faces are barely tested. No measured case had a halogen, a precursor or a large ligand, or was on Mo or a compound.", "In all 26 whole reactions that were checked against tabulated enthalpies (of metal halides, carbonyls and RuO₄), all four methods put the way from the gaseous precursor to the film too far uphill, by a mean 1.6 to 1.9 eV a molecule (47% to 57% of the mean size). Their spread doesn't show this error, and how it's shared among the steps is unknown.", "A random 75 early fragments were searched again, about three times as hard and from another seed. In rev-vdW-DF2 that found a state over 0.1 eV lower (3% of a mean formation energy) in 6 of them, by at most 0.8 eV. The larger ones among them had had about 50 to 65 starts on PET-MAD, where later ones have 112."], "adsorption_energy_eV": {"reaction": "Cu(dmap)2(g) → Cu(dmap)2*", "unpaired_electrons_in_the_gas": 1, "rev-vdW-DF2": -2.25, "r²SCAN+rVV10": -2.65, "optB88-vdW": -2.51, "RPBE": 0.02, "range": "2.67 eV, 144% of their mean size (0.40 eV without RPBE)", "signs": "too near zero to tell"}, "formation_energy_eV": {"reaction": "Cu(solid) + 10 CH4(g) + 2 H2O(g) + 2 NH3(g) → Cu(dmap)2* + 13 H2(g)", "rev-vdW-DF2": 8.28, "r²SCAN+rVV10": 8.88, "optB88-vdW": 7.78, "RPBE": 13.12, "range": "5.34 eV, 56% of their mean size (1.10 eV without RPBE)", "signs": "agree"}, "desorption": {"about": "Whole, by detailed balance with an ideal gas, assuming that every collision sticks with no barrier, on 15 sites a nm². It may react sooner. The adsorbate's atoms vibrate harmonically on a rigid slab, with imaginary modes and those under 50 cm⁻¹ raised to that, which understates the entropy of what is loosely bound.", "°C": [200, 300, 400], "rev-vdW-DF2_zero_point_change_on_adsorbing_eV": -0.04, "free_energy_of_adsorption_at_10_Pa_eV": {"rev-vdW-DF2": [-0.86, -0.57, -0.28], "r²SCAN+rVV10": [-1.25, -0.97, -0.68], "optB88-vdW": [-1.12, -0.83, -0.54]}, "log10_rate_constant_per_s": {"rev-vdW-DF2": [-5.4, -1.3, 1.5], "r²SCAN+rVV10": [-9.7, -4.8, -1.5], "optB88-vdW": [-8.2, -3.6, -0.4], "range": [4.3, 3.5, 3.0]}, "unbound_at_this_structure_or_too_weakly_bound_for_a_rate_in": ["RPBE"]}, "in_rev-vdW-DF2": {"bonded": "Cu to 2 Cu; O to 1 Cu (×2)", "bonds_to_the_slab_Å": {"Cu1–Cu(s)": [2.59, 2.6], "O8–Cu(s)": [2.04], "O27–Cu(s)": [2.05]}, "own_bonds_Å": {"C2–C6": 1.52, "Cu1–O8": 1.9, "C6–O8": 1.43, "C6–C9": 1.53, "C9–N12": 1.47, "N12–C13": 1.46, "N12–C17": 1.46, "C21–C25": 1.52, "Cu1–O27": 1.9, "C25–O27": 1.43, "C25–C28": 1.53, "C28–N31": 1.47, "N31–C32": 1.46, "N31–C36": 1.46}, "bader_charge_e": -0.37, "bader_charges_e": {"Cu1": 0.72, "C2": 0.01, "C6": 0.51, "O8": -1.04, "C9": 0.32, "N12": -0.95, "C13": 0.33, "C17": 0.3, "C21": 0.01, "C25": 0.51, "O27": -1.04, "C28": 0.32, "N31": -0.95, "C32": 0.3, "C36": 0.33}, "work_function_eV": {"clean": 5.04, "with_it": 3.73}, "d_band_centre_of_the_bonded_atoms_when_clean_eV": -2.45, "largest_move_of_a_slab_atom_Å": 0.2, "wavenumbers_cm-1": "36 38 43 47 75 82 92 96 107 114 123 141 156 169 173 178 195 206 224 227 235 238 256 258 273 297 310 360 381 408 410 418 426 481 486 507 519 568 590 820 823 835 839 897 898 907 910 1017 1017 1021 1022 1041 1042 1064 1064 1075 1077 1104 1105 1139 1140 1173 1175 1243 1245 1256 1257 1280 1282 1303 1304 1336 1337 1348 1349 1378 1382 1403 1405 1412 1413 1417 1417 1421 1421 1426 1426 1435 1435 1445 1445 1448 1460 2708 2715 2838 2840 2841 2844 2854 2858 2905 2908 2936 2937 2970 2972 2979 2981 2983 2985 2998 2998 3001 3001 3035 3042", "poses_and_their_eV_above_it_on_the_structures_mesh": [["Cu to 2 Cu; O to 1 Cu (×2)", 0.0], ["Cu to 2 Cu; O to 1 Cu (×2)", 0.02]], "structure_Å": "Cu1 0.00 0.00 2.23; C2 -2.90 2.74 3.34; H3 -3.35 1.97 4.00; H4 -2.89 3.70 3.87; H5 -3.55 2.84 2.46; C6 -1.50 2.32 2.92; H7 -1.09 3.12 2.26; O8 -1.56 1.09 2.21; C9 -0.59 2.20 4.15; H10 -0.52 3.20 4.65; H11 -1.06 1.51 4.86; N12 0.74 1.68 3.82; C13 1.46 1.22 5.00; H14 1.72 2.07 5.68; H15 0.85 0.51 5.57; H16 2.39 0.73 4.69; C17 1.56 2.69 3.15; H18 1.06 3.07 2.24; H19 1.76 3.56 3.81; H20 2.52 2.25 2.85; C21 2.89 -2.76 3.33; H22 2.87 -3.73 3.85; H23 3.54 -2.86 2.45; H24 3.33 -2.00 4.00; C25 1.49 -2.33 2.91; H26 1.08 -3.12 2.24; O27 1.55 -1.09 2.21; C28 0.58 -2.22 4.14; H29 0.50 -3.22 4.63; H30 1.05 -1.54 4.86; N31 -0.75 -1.70 3.81; C32 -1.58 -2.70 3.13; H33 -1.78 -3.58 3.79; H34 -1.07 -3.07 2.23; H35 -2.53 -2.26 2.83; C36 -1.48 -1.25 5.00; H37 -0.87 -0.54 5.57; H38 -2.41 -0.75 4.69; H39 -1.74 -2.10 5.67; Cu(s) 0.66 1.13 -0.01; Cu(s) -0.64 -1.12 -0.01; Cu(s) -1.91 1.11 0.20; Cu(s) 1.94 -1.10 0.20"}, "run_times": ["a search for a fragment's poses with the learned potential PET-MAD (139 atoms): 3,392 s on 16 vCPUs (Intel Xeon).", "relaxations with a learned potential, and not DFT (139 atoms): 31 s on one shared H100.", "rev-vdW-DF2 relaxation of a slab, 5 runs (100 to 139 atoms): 52 to 1,752 s each on 16 vCPUs (AMD EPYC, Intel Xeon).", "rev-vdW-DF2 single point on a slab, with a search for lower electronic states, 3 runs (100 to 139 atoms): 39 to 888 s each on 16 vCPUs (AMD EPYC, Intel Xeon).", "r²SCAN+rVV10 single point on a slab, with a search for lower electronic states, 2 runs (100 to 139 atoms): 263 to 264 s each on 16 vCPUs (AMD EPYC).", "optB88-vdW single point on a slab, with a search for lower electronic states, 2 runs (100 to 139 atoms): 194 to 262 s each on 16 vCPUs (Intel Xeon).", "RPBE single point on a slab, with a search for lower electronic states, 2 runs (100 to 139 atoms): 118 to 180 s each on 16 vCPUs (Intel Xeon).", "rev-vdW-DF2 force constants of an adsorbate by finite differences in the DFT code, 7 runs (139 atoms): 825 to 3,208 s each on 16 vCPUs (AMD EPYC, Intel Xeon)."]}